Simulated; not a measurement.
{"formula": "VCrB4", "space_group": "Immm", "property": "magnetic moments under pressure", "method": {"name": "r²SCAN, from cells of slightly less and more volume with the shape and atoms relaxed, at 0 K", "program": "dft", "known_error": "In our tests of r²SCAN on three strongly magnetic metals, the net moment's fall with pressure was within 12% of the measured one in two of them, but three times too small in YFe₂, and in 29 crystals whose d ln m/d ln V was 1 or more, another meta-GGA found no magnetic order in half, and typically differed by a factor of two in the rest."}, "notes": ["The remaining notes are on the crystal's structure and ground state.", "r²SCAN puts the magnetic metals Cr, Fe and Co too low in energy beside many of their compounds, so one that has been made can seem unstable, most of all where that element is among its competing phases.", "r²SCAN can give a metal moments that are too large, or that the real one lacks, and can choose the wrong order."], "caution": "The crystal's structure or ground state is in some doubt; see the notes after the results.", "structure": {"cell": {"a": 2.969, "b": 5.124, "c": 6.21}, "sites": [["V", "2a", 0, 0, 0], ["Cr", "2c", 0.5, 0.5, 0], ["B", "8l", 0, 0.3334, 0.2496]], "relaxed_in": "r²SCAN", "starting_structure": "a calculated one from the Open Quantum Materials Database"}, "values": {"log_moment_slope_with_log_volume": 3.13, "hydrostatic_bulk_modulus_GPa": 224}, "ground_state": {"method": "r²SCAN", "program": "dft", "energy_above_hull_meV_per_atom": 18, "magnetic_order": "antiferromagnetic", "kind_of_order_is_decided_in_this_method": false}, "notes_on_the_results": {"notes": ["With 2% less and more volume (steps of 0.02 in ln V), and the shape and atoms relaxed, in the same magnetic order, the pressure changes by +4.66 and −4.31 GPa, which is a bulk modulus of 224 GPa. Each 1% of volume changes a by 0.22%, b by 0.25% and c by 0.53%.", "The integral of the spin density's size, which is 0.52 μB per atom, changes by −6.41% when squeezed and by +6.11% when stretched, so d ln m/d ln V is 3.13.", "The remaining notes are on the crystal's structure and ground state.", "Another structure of this formula, one from the Materials Project in space group P6/mmm, lies 18 meV per atom below the crystal.", "The magnetic order is undecided, since the lowest states are too close to rank with confidence."]}, "run_times": {"this_property": ["r²SCAN relaxation in a fixed cell, 8 runs (12 atoms, 924 k-points, spin-polarised): from 13 s (3 steps) to 38 s (2 steps) on 16 vCPUs, summing to 2.6 min."]}}